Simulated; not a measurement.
{"property": "capture of carriers at a defect's level", "host": "4H-SiC", "formula": "SiC", "space_group": "P6_3mc", "defect": "Mg on a site of Si next to an interstitial O", "symbol": "Mg_Si–O_i", "level": "(+1/0)", "lies_on": "the quasi-cubic site of Si", "series": ["Capture at the levels of Mg_Si–O_i in 4H-SiC", "Capture at the (+1/0) level of Mg_Si in 4H-SiC, alone and with a neighbouring defect", "Capture at the (+1/0) level of O_i in 4H-SiC, alone and with a neighbouring defect"], "method": "Every value is calculated by DFT, and not measured, in our plane-wave PAW DFT code. Each is under its method's name: the screened hybrid HSE06; DD-r²SCAN, which is r²SCAN with a share of 1/ε∞ = 0.151 of unscreened exact exchange; the middle-range hybrid HISS; or plain r²SCAN, whose gap is too narrow. The cell has 160 sites, on r²SCAN's lattice, with a shifted 2×2×2 k-mesh and smooth cutoffs centred on 510 eV (HSE06 and HISS) and 540 eV (DD-r²SCAN and r²SCAN). Each charge's start came from a search of many sites, shapes and spins in r²SCAN and HSE06, on an earlier build, or from further HSE06 relaxations that bettered it. HSE06 relaxed those starts. To find two states that a downhill path joins, one charge's structure is then given the other charge and relaxed. Each method relaxed both states at those spins, and followed each along the line through the minima, with closed shells kept unpolarised. Lower electronic states were searched for at both minima's structures, and not at the other points. The points take a looser SCF tolerance than the default, which moved a test's energy by under 0.2 meV. Where the carrier leaves its orbital on the defect, the difference of the two curves is extended as a straight line. Levels have Kumagai and Oba's correction (Phys. Rev. B 89, 195205), and count from that method's own band edges. The ions beyond the cell are added, as a second vibration that a point charge displaces, to the relaxation energies, Huang–Rhys factors, light, barriers and cross-sections. Cross-sections follow Alkauskas, Yan and Van de Walle (Phys. Rev. B 90, 075202), on each method's anharmonic curves. All take HSE06's electron–phonon coupling with the bands within 26 meV of the edge, uncorrected for the cell's charge, and a point charge's Sommerfeld factor at HSE06's harmonic mean mass. That analysis is by our own code. There is no spin–orbit coupling, dispersion term, vibrational entropy or narrowing of the gap by vibrations.", "lab_check": {"result": "This kind missed most of the marks that were set before it was compared with measurements. Only its levels passed. The figures are HSE06's, mostly for Si, Ge and GaN, and no gate oxide or silicon nitride was checked.", "levels": "Passed in HSE06 and DD-r²SCAN, and missed in the other two. 55 of 57 were found, and missed by 0.13 eV on average (10% of the gap), and by up to 0.67. DD-r²SCAN's missed by 0.13, HISS's by 0.18 and r²SCAN's by 0.28. Differences within a host missed by 0.14 eV, which is 90% of their mean size, though those over 0.2 eV had the right sign in 93% of pairs. The only three in oxides (Ga₂O₃ and ZnO) were all about 0.4 eV too shallow (34 to 71% of their depth). HSE06's gaps of GaN and AlN are 8% too narrow, and the other hybrids' 5 to 16% too wide. Oxides' gaps may be further off.", "relaxation_energies": "Missed. 20 were too large by 0.17 eV on average (53% of the measured mean), as an offset and not a factor, and the other hybrids' were larger still. In GaN about 0.07 eV of that comes from how the measured ones are defined. Changes within a host were good to 28%, and those over 0.1 eV had the right sign in 96% of pairs. Ten phonon energies were 37% too low, largely as they leave out the ions beyond the cell.", "light": "Missed. All 16 energies were too low, by 0.45 eV on average (17%; DD-r²SCAN's missed by 12% and HISS's by 11%) and by up to 1.3 in ZnO, though changes over 0.2 eV within a host all had the right sign. Ten widths in GaN were within 11% on average, but their order was unreliable.", "cross_sections": "Missed badly. 30 of 44 got a value. The 16 that release under three times their relaxation energy were off by a median factor of 10, and by up to 10⁵. The other 14 were off by a median factor of about 6,000, and by up to 10¹⁰ or more, nearly all too low, as were all 7 at attractive centres.", "barriers": "Missed. The cross-sections' own had a value for only 11, which missed by 0.02 eV on average, or as much as their size. Of the 16 classical barriers on the curves, 8 were under 0.1 eV, and the rest were 0.12 to 2.3 eV. So a high barrier or a small cross-section here doesn't show that the real capture is slow."}, "known_error": "A random sample, of 69 levels of 25 defects, was repeated in HSE06 in a cell about twice as large, at one k-point. In gaps over 2 eV the levels moved by 0.3% of the gap on average, the relaxation energies by 1.5% of their mean and the barriers by 5% of theirs. In narrower gaps those were 1.3%, 7% and 27%, the last mostly in a few cases. Cross-sections typically moved under twofold, but at worst by over 10⁵ (in Ge). By the later, fuller set of those repeats, about one in nine distances between the minima, and one in seven Huang–Rhys factors, moved by 10% or more. Searching 26 crossings in all coordinates changed their barriers by about 20% of their mean, and lowered 5 by over 0.1 eV. In a small cell, VASP's HSE06 repeated 172 sums of the two relaxation energies to 0.3% of their mean in the wider gaps, and to 0.5% in the narrower. In one more it ended in another electronic state, and was 55% higher. A barrier that rests on an extended curve is rough. Searching 61 defects again, with three times the random moves, found a lower state at 7 of their 183 stable charges (4%).", "definitions": "Q is the mass-weighted distance along the straight line from the higher charge's minimum (x = 0) to the lower's (x = 1). A charge's relaxation energy is its energy at the other's structure above its own minimum. Its phonon energy is from the cell's curvature along Q about that minimum, and its Huang–Rhys factor counts the phonons in its relaxation. A barrier on the curves is the least classical energy at which the two states meet, with the carrier at its band's edge. Tunnelling or a crossing off the line can make a real activation energy far lower, and a repulsive centre's field adds to it. Marcus's is (released − λ)²/4λ, for the mean relaxation energy λ, where the two are within twofold. A capture is inverted if it releases more than the final charge's relaxation energy. Light's energies are vertical ones, between the level and that band's edge. They're given where they lie in the gap and both charges keep the carrier on the defect, and don't show that it glows. A width is at half height, for a Gaussian. It takes one vibration along the line for all those in the cell, and so is narrower than they would give wherever soft and stiff ones both take part. A cross-section is for direct capture by many phonons alone, into one final structure, and is the coefficient over √(3kT/m), with the density-of-states mass. It leaves out capture through excited or hydrogen-like states, other vibrations, Auger capture and light, so a real one can be far larger. The carrier is taken to be in its band, though many oxides trap holes by themselves. A host's atom between the sites, with an empty site beside it, has sometimes just swung aside by about 1 Å, with its bonds whole. A small v is a vacancy.", "notes_with_values_in_HSE06_unless_they_name_another_method": ["Some of these results are doubtful; see the notes after them."], "band_gap_eV": {"HSE06": 3.14, "DD-r²SCAN": 3.5, "HISS": 3.68, "r²SCAN": 2.61}, "level_above_valence_band_eV": {"HSE06": 0.28, "DD-r²SCAN": 0.48, "HISS": 0.52, "r²SCAN": 0.09}, "distance_between_the_minima_u½Å": {"HSE06": 0.75, "DD-r²SCAN": 0.98, "HISS": 0.89, "r²SCAN": 0.64}, "longest_move_of_an_atom_Å": {"HSE06": 0.06, "DD-r²SCAN": 0.08, "HISS": 0.08, "r²SCAN": 0.04}, "part_of_each_relaxation_energy_from_ions_beyond_the_cell_eV": 0.09, "states": [{"charge": 1, "net_spin_μB": 1, "structure_in_HSE06": "One O lies 0.76 Å from a 4-fold site of C, with 1 C at 1.30 Å, 1 Si at 1.70 Å and 1 Mg at 1.99 Å. One Mg lies on a 4-fold site of Si, with 1 O at 1.99 Å and 4 C at 2.02 to 2.46 Å. Those two atoms are 1.99 Å apart. Of the host's other atoms, these have drawn apart: Si–C from 1.90 to 2.65 Å.", "relaxation_energy_eV": {"HSE06": 0.27, "DD-r²SCAN": 0.33, "HISS": 0.43, "r²SCAN": 0.22}, "phonon_energy_meV": {"HSE06": 56, "DD-r²SCAN": 49, "HISS": 61, "r²SCAN": 52}, "Huang_Rhys_factor": {"HSE06": 4.0, "DD-r²SCAN": 5.6, "HISS": 6.2, "r²SCAN": 3.2}}, {"charge": 0, "net_spin_μB": 0, "structure_in_HSE06": "One O lies 0.76 Å from a 4-fold site of C, with 1 C at 1.29 Å, 1 Si at 1.68 Å and 1 Mg at 2.01 Å. One Mg lies on a 4-fold site of Si, with 1 O at 2.01 Å and 4 C at 2.02 to 2.45 Å. Those two atoms are 2.01 Å apart. Of the host's other atoms, these have drawn apart: Si–C from 1.90 to 2.67 Å.", "relaxation_energy_eV": {"HSE06": 0.34, "DD-r²SCAN": 0.49, "HISS": 0.48, "r²SCAN": 0.26}, "phonon_energy_meV": {"HSE06": 63, "DD-r²SCAN": 61, "HISS": 66, "r²SCAN": 61}, "Huang_Rhys_factor": {"HSE06": 4.8, "DD-r²SCAN": 7.3, "HISS": 6.7, "r²SCAN": 3.6}}], "electron_capture": {"reaction": "Mg_Si–O_i(+1) + e⁻ → Mg_Si–O_i(0)", "centre": "attractive", "energy_released_eV": {"HSE06": 2.86, "DD-r²SCAN": 3.02, "HISS": 3.16, "r²SCAN": 2.52}, "barrier_rests_on_an_extended_curve_in": "HSE06, DD-r²SCAN, HISS and r²SCAN", "barrier_on_the_curves_eV": {"HSE06": "over 2.5", "DD-r²SCAN": "over 2.5", "HISS": "over 2.5", "r²SCAN": "over 2.5"}, "Marcus's_barrier_eV": {"HSE06": "over 2.5", "DD-r²SCAN": "over 2.5", "HISS": "over 2.5", "r²SCAN": "over 2.5"}, "emitted_light_eV": {"HSE06": 2.51, "DD-r²SCAN": 2.53, "HISS": 2.68, "r²SCAN": 2.26}, "its_width_at_0_K_eV": {"HSE06": 0.39, "DD-r²SCAN": 0.45, "HISS": 0.44, "r²SCAN": 0.35}, "absorbed_light_that_frees_the_carrier_eV": {"HSE06": 3.13, "DD-r²SCAN": 3.35, "HISS": 3.59}, "doubts_on_the_cross_section": "In HSE06 the capture releases over three times its relaxation energy, where one vibration gives far too little, and other routes usually take over. An attractive centre often captures much faster through its hydrogen-like states.", "direct_multiphonon_cross_section_at_300_K_cm²": {"HSE06": "under 1e-24", "DD-r²SCAN": "under 1e-24", "HISS": "under 1e-24", "r²SCAN": "under 1e-24"}, "in_HSE06": {"coupling_eV_per_u½Å": 0.014, "coupling_taken_at": "Mg_Si–O_i(0)", "Sommerfeld_factor_at_300_K": 9.5}}, "hole_capture": {"reaction": "Mg_Si–O_i(0) + h⁺ → Mg_Si–O_i(+1)", "centre": "neutral", "energy_released_eV": {"HSE06": 0.28, "DD-r²SCAN": 0.48, "HISS": 0.52, "r²SCAN": 0.09}, "barrier_rests_on_an_extended_curve_in": "HISS", "barrier_on_the_curves_eV": {"HSE06": 0.0, "DD-r²SCAN": 0.03, "HISS": 0.01, "r²SCAN": 0.02}, "Marcus's_barrier_eV": {"HSE06": 0.0, "DD-r²SCAN": 0.0, "HISS": 0.0, "r²SCAN": 0.02}, "emitted_light_eV": {"DD-r²SCAN": 0.16, "HISS": 0.09}, "absorbed_light_that_frees_the_carrier_eV": {"HSE06": 0.63, "DD-r²SCAN": 0.97, "HISS": 1.0, "r²SCAN": 0.35}, "doubts_on_the_cross_section": "A value over 2.6e-14 cm² passes what s-wave scattering allows at 300 K, so it only shows that the capture is very fast.", "direct_multiphonon_cross_section_at_300_K_cm²": {"HSE06": 4.3e-14, "DD-r²SCAN": 4e-14, "HISS": 4e-14, "r²SCAN": 1.5e-14}, "its_range_among_the_hybrids_in_decades": 0.0, "in_HSE06": {"coupling_eV_per_u½Å": 0.12, "coupling_taken_at": "Mg_Si–O_i(+1)", "Sommerfeld_factor_at_300_K": 1.0, "coefficient_at_300_K_cm³_per_s": 3.9e-07, "cross_section_cm²": {"150 K": 6e-14, "450 K": 3.4e-14}, "its_activation_energy_near_300_K_eV": -0.01}}, "agreement_between_methods": {"the_level_lies": {"in the gap's lower half": "HSE06, DD-r²SCAN, HISS and r²SCAN"}, "the_lower_barrier_on_the_curves_is": {"the hole's": "HSE06, DD-r²SCAN, HISS and r²SCAN"}, "the_electron's_capture_is": {"inverted": "HSE06, DD-r²SCAN, HISS and r²SCAN"}, "the_hole's_capture_is": {"inverted": "HSE06, DD-r²SCAN and HISS", "not inverted": "r²SCAN"}, "range_of_λ_among_the_hybrids_as_percent_of_its_mean": 38}, "atoms_in_HSE06": {"orbital_that_takes_the_carrier": "By Löwdin's projections at x = 0.5 and one k-point, which can make like atoms differ, it has 42% on C4 (mostly p), 17% on C2 (mostly p) and 5% on C7 (mostly p), and 7% on the half of the atoms that is furthest from the defect.", "bonds_and_near_distances_that_change_most_Å_from_+1_to_0": ["C4–Mg1 2.094 → 2.025", "Si5–C4 1.860 → 1.814", "Si3–C4 1.870 → 1.824", "C4–Si2 1.859 → 1.818", "C2–Si4 1.837 → 1.814", "C5–Si2 1.883 → 1.906"], "columns": "atom | place at x = 0, in Å from the defect's middle | move to x = 1, in Å | moments at x = 0 and 1, in μB | Bader charges likewise", "nearest_atoms": ["Mg1 | 0.02 0.78 0.61 | 0.00 0.00 -0.02 | 0.06 0.00 | 1.64 1.64", "O1 | -0.02 -0.78 -0.61 | 0.03 -0.03 -0.01 | 0.00 0.00 | -1.50 -1.50", "C1 | 0.00 -1.66 0.34 | 0.01 0.01 0.01 | -0.04 0.00 | -0.54 -0.54", "Si1 | 0.01 -1.18 -2.27 | 0.00 0.01 -0.01 | 0.00 0.00 | 2.96 2.96", "C2 | 1.74 1.53 -0.14 | 0.01 -0.01 0.01 | 0.10 0.00 | -2.79 -2.88", "C3 | 0.00 0.44 2.64 | 0.01 -0.01 0.00 | 0.04 0.00 | -2.75 -2.75", "C4 | -1.77 1.55 -0.15 | 0.05 -0.03 0.02 | 0.42 0.00 | -2.46 -2.87", "Si2 | -1.53 3.24 0.60 | -0.03 -0.05 -0.03 | 0.03 0.00 | 2.86 2.87", "Si3 | -1.55 1.44 -2.00 | -0.01 0.00 0.06 | 0.03 0.00 | 2.86 2.87", "Si4 | 3.10 0.53 0.59 | 0.00 0.01 -0.01 | 0.01 0.00 | 2.87 2.88", "Si5 | -3.10 0.50 0.61 | 0.03 0.04 -0.03 | 0.04 0.00 | 2.87 2.88", "C5 | -1.52 3.16 2.48 | 0.00 0.00 -0.01 | 0.00 0.00 | -2.86 -2.86", "C6 | -3.08 4.09 -0.04 | -0.01 0.02 0.01 | 0.05 0.00 | -2.81 -2.86", "C7 | -4.62 1.40 -0.03 | -0.02 0.00 0.01 | 0.05 0.00 | -2.81 -2.86"]}, "curves_in_HSE06": {"columns": "x | Q in u½Å | the cell's energy in eV above its own minimum, of Mg_Si–O_i(+1) | of Mg_Si–O_i(0). Brackets mark a point that the curve leaves out, as one charge's electrons are changing their state there or before it, and a dash one that wasn't obtained.", "points": ["-3.40 | -2.55 | 2.585 | (4.033)", "-2.49 | -1.87 | 1.395 | 2.668", "-1.64 | -1.23 | 0.605 | 1.613", "-0.83 | -0.62 | 0.152 | 0.816", "0.00 | 0.00 | 0.000 | 0.255", "0.25 | 0.19 | 0.013 | 0.145", "0.50 | 0.37 | 0.050 | 0.065", "0.75 | 0.56 | 0.108 | 0.016", "1.00 | 0.75 | 0.181 | 0.000", "1.73 | 1.30 | 0.479 | 0.145", "2.48 | 1.86 | (1.012) | 0.607", "3.23 | 2.42 | – | 1.405", "4.01 | 3.01 | – | 2.605"]}, "repeats": {"HSE06_in_96_sites_at_one_k_point": {"level_above_valence_band_eV": 0.23, "distance_u½Å": 0.75, "relaxation_energies_eV": [0.28, 0.37], "barriers_eV": {"electron": "over 2.5", "hole": 0.0}, "sum_of_that_cell's_own_two_relaxation_energies_at_those_structures_eV": {"HSE06 in our DFT code": 0.435, "HSE06 in VASP 6.6.1, at 600 eV": 0.431}}}, "host_crystal": {"primitive_cell_Å": ["3.0779 0.0000 0.0000", "-1.5390 2.6655 0.0000", "0.0000 0.0000 10.0772"], "supercell_matrix": [[0, 4, 0], [2, -1, -1], [-5, -2, 0]], "nearest_image_Å": 12.3, "means_over_directions_in_r²SCAN": {"optical_permittivity": 6.64, "static_permittivity": 10.0, "mean_longitudinal_optical_phonon_meV": 121}, "masses_of_one_band_and_valley_in_HSE06": {"electron": {"density_of_states": 0.35, "harmonic_mean": 0.34}, "hole": {"density_of_states": 1.6, "harmonic_mean": 0.68}}}, "notes_on_the_results": {"notes_with_values_in_HSE06_unless_they_name_another_method": ["At the other charge's structure Mg_Si–O_i(0) has a lower electronic state than the one whose values are given: by 0.13 eV in DD-r²SCAN (net spin 0 μB).", "In HSE06 the carrier moves to other atoms on the way to the valence band, and the curves follow it. Its first orbital might give a lower barrier.", "In DD-r²SCAN a second electron changes its orbital between the two states, so a real capture probably passes through an excited state."]}, "run_times": ["HSE06 relaxation and search for lower electronic states in our DFT code, 3 runs (161 atoms): 32 to 33 s each on one H100.", "HSE06 in our DFT code: both charges' relaxations, the points of both curves, and the searches for lower electronic states, 2 runs (97 to 161 atoms): 83 to 252 s each on one H100.", "HSE06 relaxation of the perfect supercell, and band edges in the primitive cell, in our DFT code (160 atoms): 17 s on one H200.", "HSE06 electron–phonon couplings with the band edges in our DFT code (161 atoms): 155 s on one H100.", "DD-r²SCAN in our DFT code: both charges' relaxations, the points of both curves, and the searches for lower electronic states (161 atoms): 468 s on one H100.", "DD-r²SCAN relaxation of the perfect supercell, and band edges in the primitive cell, in our DFT code (160 atoms): 22 s on one H200.", "HISS in our DFT code: both charges' relaxations, the points of both curves, and the searches for lower electronic states (161 atoms): 398 s on one H100.", "HISS relaxation of the perfect supercell, and band edges in the primitive cell, in our DFT code (160 atoms): 24 s on one H200.", "r²SCAN in our DFT code: both charges' relaxations, the points of both curves, and the searches for lower electronic states (161 atoms): 1,688 s on 32 vCPUs (Intel Xeon 6975P-C).", "r²SCAN relaxation of the perfect supercell, and band edges in the primitive cell, in our DFT code (160 atoms): 27 s on 32 vCPUs (AMD EPYC).", "HSE06 relaxation of the perfect supercell, and band edges in the primitive cell, in our DFT code (96 atoms): 26 s on one H100."]}